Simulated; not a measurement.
{"property": "the formation energy of a kink in a step, from a kinked vicinal face", "crystal": "fcc Rh", "terrace": "(111)", "step": "the A step (close-packed, with a square microfacet)", "kinked_faces": "(9 7 13)", "series": ["Kinks in the A step (close-packed, with a square microfacet) on Rh(111), by the kinks' spacing", "Kinks every 2.5 periods in the A step (close-packed, with a square microfacet) between the (111) terraces of fcc crystals, by the crystal"], "method": "Plane-wave PAW DFT in VASP 6.6.1, in r²SCAN+rVV10, PBEsol, RPBE and LDA, with the dataset Rh (made for PBE), a cutoff of 400 eV and 0.3 eV of first-order Methfessel–Paxton smearing, from which the energies are extrapolated to none. In rVV10, b is 11.95. PBEsol relaxed the atoms, keeping their symmetry, until no force passed 0.008 eV/Å, with rough real-space projectors and at least 12 k-points in the whole zone. Each method's energy is a single point on that structure, stretched to the method's own bulk lattice, on at least 61 k-points in PBEsol and as dense a mesh in the others. Each slab's energy includes a small correction for the truncation of its Ewald sum. The runs have no spin. There is no spin–orbit, zero-point or thermal term. No reconstruction was tried, though some real faces and edges have one.", "definitions": "At a kink a step moves sideways by one row of atoms. Its energy is that of a vicinal face with regularly kinked steps, less that of its terraces, from flat slabs, and less that of the same length of straight step, from a vicinal face with nearly the same terraces' width and thickness. It includes the kinks' interaction at this spacing. The distance between thermal kinks is an estimate for independent single kinks with no vibrational entropy: a × (1 + exp(ε/kT)/2), where a is the spacing of the edge's atoms and ε is the kink's energy. Each slab was cut from the bulk crystal with a centre of inversion, so that its two faces are alike, and no atom is held. Lengths are in Å, and atoms are listed from the outermost in. Neighbours are those within 3.20 Å as cut. An atom's move and the mean change in its distances to them are from the slab as cut. Its d centre is the mean energy of its filled d states, relative to the Fermi level.", "kink_energy_meV": {"r²SCAN+rVV10": 213, "PBEsol": 233, "RPBE": 180, "LDA": 248}, "changes_in_PBEsol's_kink_energy_in_numerical_checks": {"slabs about 9.5 Å thick in place of 12.5": "+12 meV (5%)", "a k-mesh about 1.25 times as coarse each way": "-6 meV (3%)", "slabs about 18 Å thick in place of 12.5": "-17 meV (7%)"}, "trial_with_spin": "In r²SCAN+rVV10, on the relaxation's k-mesh and begun with 1 μB on each transition-metal atom, the thinner kinked slab kept no moment over 0.05 μB.", "mean_distance_between_thermal_kinks_nm": {"25 °C": {"r²SCAN+rVV10": 530.0, "PBEsol": 1100.0, "RPBE": 150.0, "LDA": 2000.0}, "200 °C": {"r²SCAN+rVV10": 25.0, "PBEsol": 40.0, "RPBE": 11.0, "LDA": 58.0}, "400 °C": {"r²SCAN+rVV10": 5.5, "PBEsol": 7.6, "RPBE": 3.3, "LDA": 9.8}}, "straight_step's_energy_at_this_thickness_meV_per_period": {"r²SCAN+rVV10": 535, "PBEsol": 542, "RPBE": 425, "LDA": 571}, "in_PBEsol": {"kinked_slabs": [{"kinks'_spacing_ang": 6.7, "terraces'_mean_width_ang": 8.9, "missing_neighbours_per_kink_beyond_the_straight_step's": 1.0, "fall_in_the_kink's_energy_by_relaxation_meV": 51, "face": "(9 7 13)", "atoms": {"Rh": 55}, "thickness_in_the_terrace's_layers": 5.7, "cell_ang": [[7.061, 0.0, 0.0], [1.513, 8.721, 0.0], [0.0, 0.0, 23.8]], "upper_face's_atoms_that_lack_neighbours": ["Rh at 6.58 5.30 17.65; 6 neighbours; moved by +0.02 -0.10 -0.15; bonds -2.8%; d centre -2.22 eV", "Rh at 1.99 4.48 17.44; 7 neighbours; moved by -0.02 -0.07 -0.13; bonds -2.2%; d centre -2.36 eV", "Rh at 4.52 3.69 17.25; 8 neighbours; moved by -0.02 -0.01 -0.10; bonds -1.3%; d centre -2.48 eV", "Rh at 7.06 2.83 17.05; 9 neighbours; moved by +0.00 -0.02 -0.08; bonds -1.1%; d centre -2.63 eV", "Rh at 2.53 2.01 16.85; 9 neighbours; moved by +0.01 +0.00 -0.07; bonds -0.9%; d centre -2.60 eV", "Rh at 5.03 1.18 16.64; 9 neighbours; moved by -0.01 +0.01 -0.06; bonds -0.8%; d centre -2.61 eV", "Rh at 0.48 0.33 16.44; 9 neighbours; moved by -0.02 +0.01 -0.05; bonds -0.8%; d centre -2.60 eV", "Rh at 4.51 8.22 16.23; 9 neighbours; moved by -0.03 +0.02 -0.03; bonds -0.7%; d centre -2.60 eV", "Rh at 7.04 7.37 16.09; 10 neighbours; moved by -0.02 +0.02 +0.04; bonds +0.0%; d centre -2.68 eV", "Rh at 2.51 6.52 15.86; 10 neighbours; moved by -0.01 +0.02 +0.04; bonds -0.1%; d centre -2.70 eV", "Rh at 5.02 5.69 15.66; 11 neighbours; moved by -0.03 +0.03 +0.05; bonds -0.3%; d centre -2.94 eV"]}], "straight_slab": {"terraces'_width_ang": 8.5, "face": "(335)", "atoms": {"Rh": 21}, "thickness_in_the_terrace's_layers": 5.7, "cell_ang": [[2.669, 0.0, 0.0], [1.334, 8.75, 0.0], [0.0, 0.0, 23.5]], "upper_face's_atoms_that_lack_neighbours": ["Rh at 2.67 4.81 17.38; 7 neighbours; moved by +0.00 -0.07 -0.13; bonds -1.9%; d centre -2.32 eV", "Rh at 1.33 2.64 16.85; 9 neighbours; moved by +0.00 -0.01 -0.08; bonds -1.0%; d centre -2.61 eV", "Rh at 2.67 0.42 16.30; 9 neighbours; moved by +0.00 +0.01 -0.05; bonds -0.8%; d centre -2.59 eV", "Rh at 2.67 6.93 15.84; 10 neighbours; moved by +0.00 +0.01 +0.06; bonds +0.1%; d centre -2.65 eV"]}}, "bulk_lattices_ang": {"r²SCAN+rVV10": {"a": 3.795}, "PBEsol": {"a": 3.774}, "RPBE": {"a": 3.848}, "LDA": {"a": 3.754}}, "run_times": ["r²SCAN+rVV10 fit of a bulk lattice, in VASP (1 atoms): 94 s on 16 vCPUs (AMD EPYC).", "PBEsol fit of a bulk lattice, in VASP (1 atoms): 28 s on 16 vCPUs (Intel Xeon).", "RPBE fit of a bulk lattice, in VASP (1 atoms): 28 s on 16 vCPUs (AMD EPYC).", "LDA fit of a bulk lattice, in VASP (1 atoms): 46 s on 16 vCPUs (AMD EPYC).", "PBEsol relaxation of a slab, in VASP, 12 runs (4 to 30 atoms): 37 to 351 s each on 16 vCPUs (AMD EPYC).", "r²SCAN+rVV10 single point of a slab, in VASP, 10 runs (4 to 21 atoms): 109 to 976 s each on 16 vCPUs (AMD EPYC, Intel Xeon).", "PBEsol relaxation of a slab, in VASP, 3 runs (42 to 80 atoms): 539 to 1,356 s each on 32 vCPUs (AMD EPYC, Intel Xeon).", "r²SCAN+rVV10 single point of a slab, in VASP, 2 runs (42 to 55 atoms): 1,180 to 4,373 s each on 32 vCPUs (AMD EPYC).", "PBEsol single point of a slab, in VASP, 13 runs (4 to 30 atoms): 33 to 1,283 s each on 16 vCPUs (AMD EPYC).", "PBEsol single point of a slab, in VASP, 4 runs (42 to 80 atoms): 1,374 to 4,270 s each on 32 vCPUs (AMD EPYC, Intel Xeon).", "RPBE single point of a slab, in VASP, 10 runs (4 to 21 atoms): 57 to 596 s each on 16 vCPUs (AMD EPYC, Intel Xeon).", "RPBE single point of a slab, in VASP (55 atoms): 1,838 s on 32 vCPUs (AMD EPYC).", "LDA single point of a slab, in VASP, 10 runs (4 to 21 atoms): 38 to 440 s each on 16 vCPUs (AMD EPYC).", "LDA single point of a slab, in VASP (55 atoms): 1,853 s on 32 vCPUs (AMD EPYC)."]}